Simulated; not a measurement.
{"formula": "SrGe2F6", "space_group": "C2/c", "property": "spin–orbit splittings at the band edges", "method": {"name": "r²SCAN with spin–orbit coupling", "program": "dft", "known_error": "In our tests on 11 semiconductors with no atom heavier than tellurium, r²SCAN's split-off energies were typically 5% under the measured ones (in Carrier and Wei, arXiv:cond-mat/0403409), while its gaps are usually too narrow, and its spin splittings have had only one test against measurement (Sakano et al., arXiv:1205.3005)."}, "notes": ["The bands, and so the gap, were made self-consistent with spin–orbit coupling, with no atom moved.", "The crystal has an inversion, which with time reversal keeps every level twofold, so no band's spins are split.", "Coordinates of k are in the reciprocal axes of the conventional cell.", "The remaining notes are on the crystal's structure and ground state.", "The gap of a halide in r²SCAN is typically 25 to 35% too narrow, by our tests."], "values": {"r²SCAN_gap_without_the_coupling_eV": 4.63, "r²SCAN_gap_with_the_coupling_eV": 4.63, "valence_top_at": "Γ", "conduction_bottom_at": "near k = (0.25, 0, 0.15)", "valence_spin_splitting_meV": 0, "valence_spin_splitting_coefficient_α_eV_Å": 0, "conduction_spin_splitting_meV": 0, "conduction_spin_splitting_coefficient_α_eV_Å": 0}, "structure": {"cell": {"a": 10.221, "b": 11.453, "c": 7.892, "beta": 132.78}, "sites": [["Sr", "4e", 0, 0.0772, 0.25], ["Ge", "8f", 0.1314, 0.3818, 0.1392], ["F", "8f", 0.1193, 0.0897, 0.6774], ["F", "8f", 0.1726, 0.2333, 0.259], ["F", "8f", 0.1812, 0.4427, 0.3958]], "relaxed_in": "r²SCAN", "starting_structure": "a calculated one from the Alexandria database"}, "ground_state": {"method": "r²SCAN", "program": "dft", "energy_above_hull_meV_per_atom": 87, "magnetic_order": "none"}, "notes_on_the_results": {"notes": ["Without the coupling, neither edge is a threefold level that lies clear of the other bands, so no split-off energy is given."]}, "run_times": {"this_property": ["r²SCAN+SOC single point with band energies (18 atoms, 3×3×3 k-mesh, with a search for the band edges over many further k-points): 12 s on 16 vCPUs (AMD EPYC)."]}}